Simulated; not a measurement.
{"fragment": "Ta(HBr)(NH)Br", "formula": "TaH2NBr2", "face": "ε-TaN(10-11)", "about": "Part of a network of reactions for the thermal atomic layer deposition of TaN on itself. The slab was cut from the crystal at rev-vdW-DF2's lattice (a = 5.210, c = 2.913 Å), and is 9.2 Å thick, with its lowest 58% of atoms held and N outermost. In rev-vdW-DF2 it had the lowest surface energy of 12 endings with the film's own formula, of 4 low-index faces that aren't polar, each in its smallest cell. In rev-vdW-DF2's tests of this slab with Cl, CO and an adatom, a finer k-mesh than the energies' moved an energy of adsorption by up to 0.02 eV (0.7%), a wider cell (where the site was the same) by 0.006 eV (0.3%), and more held layers by 0.03 eV (1.1%), where the percentages are of those energies' mean size. Vibrations are taken on a rigid slab, so by the reduced mass the stretch of a bond to one of its N, other than H's, can be a quarter or more too low. The film is taken to be this form of the crystal, though it may grow in another, or be amorphous.", "method": "Plane-wave PAW DFT. rev-vdW-DF2 made the structures and vibrations, from starts that learned potentials proposed, and r²SCAN+rVV10, optB88-vdW and RPBE are single points on those structures. optB88-vdW is close kin to rev-vdW-DF2, so their agreement shows little, and RPBE has no dispersion, so it binds large fragments too weakly. A star marks what is adsorbed. Each fragment is alone in its cell on a clean face, where a film that grows is crowded and rough. Energies are electronic, with no zero-point energy unless they say so. The slab is Ta48N48, with its lowest 56 atoms held, in a cell of 1.12 nm² by 27.5 Å, with a dipole correction. Its k-mesh is 2×2 shifted for structures and 3×3 shifted for energies, which are extrapolated from a Gaussian smearing of 0.2 eV. Each energy had a search for lower electronic states. rev-vdW-DF2's also tested for a magnet, and the other methods have spin only where it found one. Free molecules and solids were relaxed in rev-vdW-DF2 too, in cells and meshes of their own, and each method has one cutoff for them and the slab. Atoms count as bonded within 1.22 times the sum of their covalent radii plus 0.1 Å, and hollows of different stacking aren't told apart. Wavenumbers are with the slab held still, so by the reduced mass the stretch of a bond to one of its atoms is too low, by up to about half where that atom is much the lighter.", "search": "The learned potential PET-MAD relaxed 112 starts, which were made by docking it at random sites. It then tried 64 changes to the lowest. Another learned potential relaxed 144 more starts. DFT relaxed 5 of the proposed structures.", "known_errors": ["Against 9 binding energies of H, O and small molecules on Ru, Rh and Ir, derived from measurements, the mean absolute error was 0.33 eV (29% of the mean size) in rev-vdW-DF2, 0.49 (43%) in r²SCAN+rVV10, 0.33 (29%) in optB88-vdW and 0.29 (25%) in RPBE. In rev-vdW-DF2, all of them were too strong. RPBE's error is mostly that of NH₃ and two alkanes, which it binds too weakly or not at all. In rev-vdW-DF2, 7 differences between them of over 0.2 eV (0.61 on average) were 25% off, and 100% had the right sign. So rev-vdW-DF2 missed our pass mark (0.2 eV and 25%, with differences under 50% off and 85% right in sign). Trends between faces are barely tested. No measured case had a halogen, a precursor or a large ligand, or was on Mo or a compound.", "In all 26 whole reactions that were checked against tabulated enthalpies (of metal halides, carbonyls and RuO₄), all four methods put the way from the gaseous precursor to the film too far uphill, by a mean 1.6 to 1.9 eV a molecule (47% to 57% of the mean size). Their spread doesn't show this error, and how it's shared among the steps is unknown.", "A random 75 early fragments were searched again, about three times as hard and from another seed. In rev-vdW-DF2 that found a state over 0.1 eV lower (3% of a mean formation energy) in 6 of them, by at most 0.8 eV. The larger ones among them had had about 50 to 65 starts on PET-MAD, where later ones have 112."], "first_starts_that_became_something_else_on_PET-MAD": {"Ta(NH)Br2* + H*": 66, "TaH(NH)Br2*": 10, "Ta(NH)Br* + Br* + H*": 10, "Ta(NH)Br* + HBr*": 6, "others": 8}, "formation_energy_eV": {"reaction": "Ta(solid) + 2 HBr(g) + NH3(g) → Ta(HBr)(NH)Br* + 1.5 H2(g)", "rev-vdW-DF2": -3.78, "r²SCAN+rVV10": -4.08, "optB88-vdW": -4.04, "RPBE": -2.52, "range": "1.56 eV, 43% of their mean size (0.30 eV without RPBE)", "signs": "agree"}, "in_rev-vdW-DF2": {"bonded": "Ta to 1 N and 4 Ta; Br to 1 Ta; N to 2 Ta", "bonds_to_the_slab_Å": {"Ta1–N(s)": [2.1], "Ta1–Ta(s)": [2.73, 2.83, 3.23, 3.29], "Br4–Ta(s)": [2.74], "N5–Ta(s)": [2.16, 2.33]}, "own_bonds_Å": {"Ta1–Br2": 2.64, "Br2–H3": 1.51, "Ta1–Br4": 2.68, "Ta1–N5": 2.0, "N5–H6": 1.03}, "bader_charge_e": -0.53, "bader_charges_e": {"Ta1": 1.28, "Br2": -0.19, "H3": 0.08, "Br4": -0.6, "N5": -1.47, "H6": 0.38}, "work_function_eV": {"clean": 4.28, "with_it": 3.75}, "d_band_centre_of_the_bonded_atoms_when_clean_eV": 0.9, "largest_move_of_a_slab_atom_Å": 0.19, "wavenumbers_cm-1": "18 30 51 74 92 114 139 161 178 254 311 453 470 558 689 771 1790 3316", "poses_and_their_eV_above_it_on_the_structures_mesh": [["Ta to 1 N and 4 Ta; Br to 1 Ta; N to 2 Ta", 0.0], ["Ta to 1 N and 4 Ta; N to 2 Ta", 0.07], ["Ta to 2 N and 4 Ta; Br to 1 Ta; N to 2 Ta", 0.29]], "structure_Å": "Ta1 0.00 0.00 1.24; Br2 1.93 0.49 2.97; H3 2.20 -0.61 3.98; Br4 -0.85 -2.34 2.22; N5 -1.35 1.44 0.91; H6 -2.06 1.76 1.59; Ta(s) 0.94 0.34 -1.30; Ta(s) -2.51 0.31 -0.77; Ta(s) -0.43 -2.21 -0.48; Ta(s) -0.36 2.78 -0.47; N(s) 1.32 -1.20 0.12"}, "run_times": ["a search for a fragment's poses with the learned potential PET-MAD (102 atoms): 886 s on 16 vCPUs (AMD EPYC).", "relaxations with a learned potential, and not DFT (102 atoms): 19 s on one shared H100.", "rev-vdW-DF2 relaxation of a slab, 6 runs (96 to 102 atoms): 72 to 434 s each on 16 vCPUs (AMD EPYC).", "rev-vdW-DF2 single point on a slab, with a search for lower electronic states, 4 runs (96 to 102 atoms): 88 to 680 s each on 16 vCPUs (AMD EPYC, Intel Xeon).", "r²SCAN+rVV10 single point on a slab, with a search for lower electronic states, 2 runs (96 to 102 atoms): 270 to 280 s each on 16 vCPUs (AMD EPYC).", "optB88-vdW single point on a slab, with a search for lower electronic states, 2 runs (96 to 102 atoms): 102 to 127 s each on 16 vCPUs (AMD EPYC, Intel Xeon).", "RPBE single point on a slab, with a search for lower electronic states, 2 runs (96 to 102 atoms): 94 to 103 s each on 16 vCPUs (AMD EPYC, Intel Xeon).", "rev-vdW-DF2 force constants of an adsorbate by finite differences in the DFT code (102 atoms): 1,630 s on 16 vCPUs (AMD EPYC)."]}